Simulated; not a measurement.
{"formula": "InGeO3", "space_group": "C2/c", "property": "phonon spectrum", "method": {"name": "harmonic phonons by finite displacements in r²SCAN", "program": "Our DFT code for the forces and phonopy 4.13 for the interpolation, with our own scripts for the force constants and sums", "known_error": "In our tests of r²SCAN, 11 of 136 crystals with a measured structure had an imaginary mode, and in 7 crystals whose lowest mode was at 20i to 73i cm⁻¹, VASP's lay within 9 cm⁻¹ of it."}, "notes": ["The force constants are from frozen waves at 6 distinct wavevectors, on a superlattice that is at least 11 Å across.", "The LO–TO splitting is from Born charges and ε∞ found by perturbation theory in our DFT code with r²SCAN.", "The optical frequencies at Γ are without the shift of the longitudinal modes.", "The zone's boundary is listed only where a wave doubles the cell.", "The dispersion's lines are in the reciprocal axes of the conventional cell, and run from Γ up to the wave that doubles the primitive cell. A point with * is interpolated, which is least sure for the lowest branches, and can make a real mode imaginary. At ζ = 0 the longitudinal modes have their shift for that direction.", "A negative frequency is an imaginary one.", "Wavevectors q are in the reciprocal axes of the conventional cell.", "The remaining notes are on the crystal's structure and ground state.", "The gap of an oxide of Zn, Cd, In or tetravalent Sn in r²SCAN is often half the real one."], "caution": "Some of these results are doubtful; see the notes after them.", "structure": {"cell": {"a": 10.461, "b": 9.669, "c": 5.635, "beta": 104.34}, "sites": [["In", "4e", 0, 0.1067, 0.25], ["In", "4e", 0, 0.6884, 0.25], ["Ge", "8f", 0.2173, 0.4111, 0.3027], ["O", "8f", 0.1118, 0.0614, 0.6218], ["O", "8f", 0.1491, 0.491, 0.5289], ["O", "8f", 0.1563, 0.2464, 0.2383]], "relaxed_in": "r²SCAN", "starting_structure": "a calculated one from the Open Quantum Materials Database"}, "values": {"has_imaginary_modes": true, "most_imaginary_frequency_cm-1": -34, "most_imaginary_at": "Γ", "highest_frequency_cm-1": 874, "optical_frequencies_at_gamma_cm-1": [-34, 30, 66, 71, 72, 73, 81, 93, 106, 111, 114, 133, 138, 139, 146, 166, 166, 174, 188, 199, 221, 227, 229, 240, 252, 254, 263, 269, 271, 284, 290, 291, 318, 330, 335, 347, 350, 409, 426, 442, 455, 472, 484, 489, 500, 694, 716, 730, 731, 739, 787, 790, 800, 822, 824, 853, 854], "highest_longitudinal_frequency_at_gamma_cm-1": 858, "frequencies_at_zone_boundary_cm-1": {"q = (1, 0, 0)": [-14, 41, 55, 61, 62, 75, 80, 81, 92, 97, 102, 106, 116, 137, 141, 145, 150, 163, 165, 180, 183, 197, 198, 213, 218, 220, 236, 244, 254, 268, 269, 270, 273, 279, 288, 297, 319, 323, 338, 397, 423, 430, 450, 451, 478, 481, 509, 512, 694, 722, 731, 731, 748, 774, 803, 807, 811, 850, 857, 874], "q = (1/2, 1/2, 0)": [26, 42, 44, 54, 56, 69, 73, 76, 82, 93, 96, 113, 114, 119, 126, 147, 149, 157, 161, 162, 184, 193, 206, 210, 226, 241, 242, 246, 255, 261, 265, 271, 279, 284, 292, 306, 330, 332, 358, 367, 414, 433, 445, 457, 478, 489, 494, 514, 694, 730, 731, 741, 745, 776, 787, 810, 829, 850, 853, 861], "q = (1/2, 1/2, 1/2)": [29, 43, 46, 58, 61, 71, 77, 88, 93, 96, 98, 114, 122, 126, 146, 155, 158, 169, 169, 183, 188, 196, 198, 213, 214, 225, 228, 238, 250, 257, 265, 269, 276, 280, 281, 319, 329, 336, 341, 375, 440, 441, 443, 460, 477, 482, 490, 499, 698, 699, 753, 754, 770, 788, 789, 802, 833, 835, 842, 856], "q = (0, 0, 1/2)": [40, 40, 51, 51, 63, 63, 80, 80, 84, 84, 107, 107, 128, 128, 138, 138, 162, 162, 176, 176, 184, 184, 223, 223, 225, 225, 234, 234, 248, 248, 261, 261, 288, 288, 313, 313, 324, 324, 371, 371, 436, 436, 455, 455, 468, 468, 498, 498, 698, 698, 756, 756, 787, 787, 787, 787, 837, 837, 844, 844], "q = (1, 0, 1/2)": [44, 44, 59, 59, 68, 68, 85, 85, 108, 108, 115, 115, 128, 128, 149, 149, 160, 160, 174, 174, 189, 189, 206, 206, 207, 207, 235, 235, 248, 248, 267, 267, 273, 273, 308, 308, 319, 319, 361, 361, 432, 432, 462, 462, 483, 483, 497, 497, 699, 699, 753, 753, 769, 769, 807, 807, 833, 833, 850, 850]}, "dispersion_cm-1": {"(ζ, 0, 0)": {"ζ = 0": [0, 0, 0, 30, 52, 66, 71, 72, 73, 81, 93, 108, 111, 114, 133, 139, 145, 146, 166, 166, 174, 199, 219, 221, 227, 229, 240, 252, 254, 264, 269, 271, 284, 290, 291, 318, 335, 340, 347, 350, 409, 435, 442, 455, 484, 489, 500, 501, 694, 730, 731, 739, 779, 787, 790, 800, 824, 843, 853, 854], "ζ = 1/2*": [27, 36, 43, 55, 63, 68, 71, 79, 80, 90, 99, 108, 108, 129, 130, 138, 148, 156, 161, 169, 180, 200, 215, 218, 223, 231, 242, 251, 252, 253, 267, 270, 280, 282, 285, 312, 328, 331, 334, 382, 414, 434, 444, 456, 480, 485, 505, 507, 694, 730, 731, 745, 749, 776, 803, 807, 810, 852, 855, 862], "ζ = 1": [-14, 41, 55, 61, 62, 75, 80, 81, 92, 97, 102, 106, 116, 137, 141, 145, 150, 163, 165, 180, 183, 197, 198, 213, 218, 220, 236, 244, 254, 268, 269, 270, 273, 279, 288, 297, 319, 323, 338, 397, 423, 430, 450, 451, 478, 481, 509, 512, 694, 722, 731, 731, 748, 774, 803, 807, 811, 850, 857, 874]}, "(0, ζ, 0)": {"ζ = 0": [-34, 0, 0, 0, 30, 66, 71, 72, 81, 91, 93, 106, 114, 133, 138, 138, 139, 146, 166, 174, 174, 188, 199, 221, 227, 231, 252, 254, 254, 263, 271, 284, 288, 290, 291, 330, 335, 342, 347, 375, 409, 426, 447, 455, 472, 484, 489, 526, 694, 716, 730, 731, 739, 787, 790, 822, 824, 853, 854, 858], "ζ = 1/2*": [-30, 31, 49, 57, 61, 69, 76, 76, 82, 83, 105, 107, 108, 128, 136, 140, 155, 157, 159, 165, 183, 185, 207, 214, 225, 235, 236, 251, 255, 264, 271, 279, 280, 286, 289, 308, 328, 337, 339, 386, 417, 428, 449, 453, 474, 484, 498, 520, 694, 718, 730, 731, 743, 780, 796, 814, 819, 851, 856, 865], "ζ = 1": [-14, 41, 55, 61, 62, 75, 80, 81, 92, 97, 102, 106, 116, 137, 141, 145, 150, 163, 165, 180, 183, 197, 198, 213, 218, 220, 236, 244, 254, 268, 269, 270, 273, 279, 288, 297, 319, 323, 338, 397, 423, 430, 450, 451, 478, 481, 509, 512, 694, 722, 731, 731, 748, 774, 803, 807, 811, 850, 857, 874]}, "(0, 0, ζ)": {"ζ = 0": [0, 0, 0, 30, 59, 66, 72, 73, 81, 93, 96, 107, 111, 114, 133, 139, 146, 164, 166, 166, 181, 199, 207, 221, 229, 240, 244, 252, 254, 269, 271, 278, 284, 290, 291, 318, 335, 347, 350, 367, 409, 442, 455, 459, 476, 484, 489, 500, 694, 718, 730, 739, 786, 787, 790, 800, 824, 828, 853, 854], "ζ = 1/4*": [24, 34, 35, 54, 58, 72, 73, 77, 82, 92, 102, 113, 120, 126, 128, 137, 144, 155, 161, 175, 187, 200, 210, 211, 233, 240, 241, 252, 257, 260, 261, 264, 279, 292, 294, 317, 328, 339, 362, 371, 417, 443, 456, 458, 467, 479, 495, 499, 694, 708, 745, 748, 784, 788, 788, 795, 828, 832, 849, 852], "ζ = 1/2": [40, 40, 51, 51, 63, 63, 80, 80, 84, 84, 107, 107, 128, 128, 138, 138, 162, 162, 176, 176, 184, 184, 223, 223, 225, 225, 234, 234, 248, 248, 261, 261, 288, 288, 313, 313, 324, 324, 371, 371, 436, 436, 455, 455, 468, 468, 498, 498, 698, 698, 756, 756, 787, 787, 787, 787, 837, 837, 844, 844]}}, "density_of_states": {"bin_width_cm-1": 50, "percent_of_modes": [4, 13, 10, 10, 10, 11, 6, 2, 5, 7, 2, 0, 0, 2, 4, 6, 6, 3], "percent_imaginary": 0.2}, "mean_frequency_cm-1": null, "zero_point_energy_meV_per_atom": null, "vibrational_entropy_J_per_K_mol_atoms": null, "isochoric_heat_capacity_J_per_K_mol_atoms": null}, "ground_state": {"method": "r²SCAN", "program": "our DFT code", "energy_above_hull_meV_per_atom": 134, "magnetic_order": "none"}, "notes_on_the_results": {"notes": ["There are imaginary modes at 2 of the 6 wavevectors that were calculated. The lowest calculated mode is 34i cm⁻¹ at Γ. It has 55% of its kinetic energy on In and 41% on O. O moves furthest. So the crystal would distort at 0 K, unless zero-point motion prevents it. Heat can make such a structure stable, which harmonic phonons can't show.", "The sums over the modes don't count as values, since they need every mode to be real. With every imaginary mode, which is 0.2% of all, taken as a real one of the same size, the sums over the zone give a mean frequency of 342 cm⁻¹, a zero-point energy of 63.5 meV per atom, and at 298 K an entropy of 24.1 and a heat capacity of 19.3 J/(K·mol of atoms). The lowest gap in the spectrum runs from 397 to 409 cm⁻¹."]}, "run_times": {"this_property": ["Our DFT code, r²SCAN single point (20 atoms, 96 k-points): 41 s on 4 vCPUs (Intel Xeon).", "Our DFT code, r²SCAN single point, 140 runs: from 11 s (20 atoms, 96 k-points) to 69 s (40 atoms, 48 k-points) on 16 vCPUs, summing to 88 min.", "Our DFT code, r²SCAN DFPT permittivity and Born charges with their ground state (20 atoms, 60 k-points, further k-points of its own for the field's response): 37 s on 16 vCPUs (AMD EPYC).", "phonopy, phonon spectrum and thermal properties from given force constants (20 atoms): 7 s on 4 vCPUs (AMD EPYC).", "phonopy, phonon density of states from given force constants (20 atoms): 3 s on 4 vCPUs (AMD EPYC).", "phonopy, phonon dispersion from given force constants (20 atoms): 2 s on 4 vCPUs (AMD EPYC).", "Together these used 24 vCPU-hours."]}}